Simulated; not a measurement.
{"reaction": "Mo(EtCp)2H2 + NH3 → Mo(EtCp)H2(NH2) + EtCpH", "what": "Exchange of EtCp in bis(ethylcyclopentadienyl)dihydridomolybdenum with NH3, in the gas", "ligands": {"EtCp": "ethylcyclopentadienyl", "NH2": "amido"}, "about": "Each species is calculated as one uncharged molecule in vacuum, in its lowest form found, whatever its form in a real solid, liquid or vapour. Molecules are chosen to fill series, and some have never been made.", "series": ["Exchange of X in MoH2X2 with NH3, in the gas"], "method": {"program": "The DFT code, in Gaussian basis sets, with all electrons and scalar relativity (X2C).", "structures": "Shapes, conformers and spins were searched with the learned potential OrbMol-v2. The lowest few of each spin were then relaxed in PBE0-D3(BJ), which also gave the harmonic vibrations. That used x2c-TZVPPall on C and H, and the energies' basis on other atoms.", "energies": "Single points on those structures, each with a search for lower electronic states, in x2c-TZVPPall (quadruple zeta from K on) with added diffuse functions, and with no counterpoise correction. Open shells are unrestricted, and so is a singlet where that lowers it. Each species has the spin that is lowest in ωB97M-V, which is the main method. ωB97M(2) is a double hybrid. Its second-order term can fail badly for a partly filled d shell, above all in the first row.", "CCSD(T)": "On restricted Hartree–Fock orbitals, in x2c-TZVPPall, plus MP2's change on going to x2c-QZVPPall with added diffuse functions. Hf to Hg instead have cc-pwCVTZ-PP and cc-pwCVQZ-PP, with core potentials. The valence is correlated, with any shells just under it, and the rest is frozen. It isn't extrapolated to a complete basis.", "thermal_terms": "An ideal gas at 1 bar, of rigid rotors with PBE0-D3(BJ)'s unscaled harmonic vibrations. The entropy of modes under about 100 cm⁻¹ is damped by Grimme's formula. Only one conformer counts, so entropies and free energies of floppy molecules are rough. All the methods share these terms, and the spin–orbit shift.", "charges_and_bond_orders": "Intrinsic charges and spin populations come from the DFT code's own form of intrinsic atomic orbitals, and bond orders are Wiberg–Mayer indices in similar orbitals.", "spin_orbit_coupling": "Its shift is that of self-consistent two-component PBE0, in a triple-zeta basis with spin–orbit core potentials on heavy atoms. A light degenerate radical has its first-order lowering instead, and a free F, Cl or Br atom has its hydride's shift plus that lowering (an atom's from the DFT code's built-in PBE atom)."}, "check_against_measurements": "This reaction counts as unchecked, as the check had too few cases like it. On 30 measured exchange enthalpies (nearly all the mean, per ligand, of replacing all of a centre's halides, methyls or hydrides with HF or water), ωB97M-V is off by a mean of 5 kJ/mol (11%), and passes the marks that were set beforehand.", "check_of_the_search": "Of 139 random reactions that were searched again, with 2.5 times the effort and other random starts, 0 of 263 species and 2 of 32 saddles came out over 4 kJ/mol lower. The largest fall in a barrier was 41 kJ/mol (13%). The reaction enthalpies moved by a mean of 0.1 kJ/mol (0.04%). That leaves out 1 whose repeat hadn't ended.", "products_less_reactants": {"enthalpy_at_298_K_kJ_per_mol": {"ωB97M-V": 218.7, "PBE0-D3(BJ)": 219.2, "r²SCAN-D4": 204.5, "ωB97M(2)": 245.0, "CCSD(T)": 231.3}, "agreement": "The 5 values agree on its sign. They span 40 kJ/mol, or 19% of ωB97M-V's.", "its_parts_kJ_per_mol": {"ωB97M-V electronic energy": 227.1, "spin–orbit shift": -0.2, "PBE0-D3(BJ) zero-point energy": -7.5, "heating to 298 K": -0.8}, "PBE0-D3(BJ)_entropy_at_298_K_J_per_mol_K": 71, "ωB97M-V_Gibbs_energy_at_1_bar_kJ_per_mol": {"298 K": 197, "500 K": 182, "700 K": 166}, "D3(BJ)_dispersion's_part_of_PBE0's_value_kJ_per_mol": 20.2}, "barrier": {"path": "One step, in the reactant's spin, in which one molecule of the co-reactant binds to the centre, and passes a hydrogen to the leaving ligand's donor atom. No other mechanism was searched, and one may be faster. Any complex of the two reactants isn't calculated here. Where a Lewis acid meets a base such as NH3 or H2O, the barrier from their complex can be higher by 100 kJ/mol or more.", "search": "It's the lowest found in 40 tries with the learned potential OrbMol-v2, refined in PBE0-D3(BJ). Only the potential's own saddle, which lies close by, was followed downhill to both sides.", "check_against_measurements": "This kind of step is unchecked, as the check had no such case. A check on 9 measured activation energies (of β-hydride elimination from alkyls of B, Al and Ga, and of the decay of SiH4, Si2H6 and GeH4) missed its marks, as only 5 gave a saddle in PBE0. With ωB97M-V added for such saddles, 9 of the same cases give one, and ωB97M-V is off by a mean of 10 kJ/mol (6.3%), and most on Si2H6, whose saddle lies under its products. Its changes between like molecules are 83% off, and too few are clear for a verdict.", "notes": ["In enthalpy the saddle lies below the separate products, so parting those takes more than this barrier."], "from_the_separate_reactants_to_the_saddle_without_tunnelling": {"enthalpy_at_298_K_kJ_per_mol": {"ωB97M-V": 217.5, "PBE0-D3(BJ)": 187.7, "r²SCAN-D4": 166.7, "ωB97M(2)": 211.8, "CCSD(T)": 206.0}, "agreement": "The 5 values agree on its sign. They span 51 kJ/mol, or 23% of ωB97M-V's.", "its_parts_kJ_per_mol": {"ωB97M-V electronic energy": 227.7, "spin–orbit shift": 0.0, "PBE0-D3(BJ) zero-point energy": -5.1, "heating to 298 K": -5.1}, "PBE0-D3(BJ)_entropy_at_298_K_J_per_mol_K": -154, "ωB97M-V_Gibbs_energy_at_1_bar_kJ_per_mol": {"298 K": 263, "500 K": 296, "700 K": 327}, "D3(BJ)_dispersion's_part_of_PBE0's_value_kJ_per_mol": -13.4}, "saddle_in_PBE0-D3(BJ)": {"imaginary_wavenumber_cm⁻¹": 1214, "breaking": [{"bond": "N–H", "length_Å": 1.39, "order": 0.37}, {"bond": "Mo–C", "length_Å": 3.031, "order": 0.05}], "forming": [{"bond": "C–H", "length_Å": 1.302, "order": 0.49}, {"bond": "Mo–N", "length_Å": 2.136, "order": 0.59}], "moving_hydrogen's_intrinsic_charge_e": 0.23, "centre's_intrinsic_charge_e": 0.81, "atoms_Å": "Mo 0.000 0.000 0.000; C -0.270 0.253 -2.264; C 1.111 0.411 -2.008; C 2.244 -0.335 -2.638; C 1.918 -1.757 -3.052; C 1.255 1.554 -1.160; C -0.018 2.122 -0.934; C -0.965 1.303 -1.591; H -0.720 -0.509 -2.879; H 3.089 -0.331 -1.946; H 2.565 0.237 -3.517; H 2.786 -2.233 -3.511; H 1.621 -2.350 -2.186; H 1.104 -1.788 -3.779; H 2.193 1.942 -0.799; H -0.228 2.996 -0.340; H -2.034 1.445 -1.583; C -1.594 -1.548 2.062; C -2.642 -1.280 1.131; C -3.987 -0.781 1.534; C -4.992 -0.624 0.408; C -2.163 -1.403 -0.170; C -0.843 -1.980 -0.174; C -0.413 -1.891 1.200; H -1.802 -2.061 2.998; H -4.384 -1.452 2.304; H -3.850 0.181 2.044; H -5.952 -0.272 0.789; H -4.646 0.098 -0.334; H -5.163 -1.572 -0.106; H -2.758 -1.232 -1.057; H -0.461 -2.628 -0.950; H 0.438 -2.437 1.582; H 1.464 0.268 0.779; H 1.256 -1.006 -0.357; N -0.601 0.801 1.887; H -1.317 -0.305 2.332; H -1.052 1.710 1.880; H 0.156 0.858 2.555"}}, "rates": {"method": "Transition-state theory for this one path, with no tunnelling or recrossing, for a free precursor molecule in 100 Pa of the co-reactant. It's capped where the step or its reverse would outrun the collisions of hard spheres 5 Å across. Where the two bind by over about 90 kJ/mol, most of the precursor can be held as their complex, and reacts more slowly than this. It's the forward rate alone, in the high-pressure limit, so a small molecule at a reactor's pressure can be far slower, and a surface far faster. The rates aren't checked against measurements, and an error of 10 kJ/mol changes one 8-fold at 300 °C. The methods share their entropies, whose error can be tenfold too, and isn't in the spread.", "200 °C": {"log10_of_the_rate_per_s": {"ωB97M-V": -22.2, "PBE0-D3(BJ)": -18.9, "r²SCAN-D4": -16.6, "ωB97M(2)": -21.5, "CCSD(T)": -20.9}, "spread_across_methods_in_powers_of_ten": 5.6, "in_ωB97M-V": {"set_by": "the saddle", "ΔH_kJ_per_mol": 218, "log10_of_the_prefactor_of_exp(−ΔH/RT)_per_s": 1.9}}, "300 °C": {"log10_of_the_rate_per_s": {"ωB97M-V": -17.9, "PBE0-D3(BJ)": -15.2, "r²SCAN-D4": -13.3, "ωB97M(2)": -17.4, "CCSD(T)": -16.9}, "spread_across_methods_in_powers_of_ten": 4.6, "in_ωB97M-V": {"set_by": "the saddle", "ΔH_kJ_per_mol": 218, "log10_of_the_prefactor_of_exp(−ΔH/RT)_per_s": 2.0}}, "400 °C": {"log10_of_the_rate_per_s": {"ωB97M-V": -14.9, "PBE0-D3(BJ)": -12.6, "r²SCAN-D4": -11.0, "ωB97M(2)": -14.5, "CCSD(T)": -14.0}, "spread_across_methods_in_powers_of_ten": 3.9, "in_ωB97M-V": {"set_by": "the saddle", "ΔH_kJ_per_mol": 219, "log10_of_the_prefactor_of_exp(−ΔH/RT)_per_s": 2.1}}}, "species": [{"species": "Mo(EtCp)2H2", "name": "bis(ethylcyclopentadienyl)dihydridomolybdenum", "formula": "C14H20Mo", "spin": "singlet", "spins_tried": ["singlet", "triplet"], "starts_relaxed": {"by the learned potential": 46, "by DFT, until clearly higher": 4}, "in_PBE0-D3(BJ)": {"bonds_to_the_centre": [{"ligand": "EtCp", "count": 2, "binds": "by 5 of its 5 possible donor atoms", "distances_Å": {"Mo–C": [2.226, 2.262, 2.265, 2.316, 2.336]}, "sum_of_those_bonds'_orders": 1.71, "ligand's_intrinsic_charge_e": -0.2}, {"ligand": "H", "count": 2, "distances_Å": {"Mo–H": 1.672}, "bond_order": 0.75, "relaxed_force_constant_N_per_m": 217, "ligand's_intrinsic_charge_e": -0.13}], "angles_degrees": {"EtCp–Mo–EtCp": [154], "EtCp–Mo–H": [100], "H–Mo–H": [76]}, "centre's_charge_e": {"intrinsic": 0.65, "Bader": 1.29}, "dipole_moment_D": 0.93, "highest_filled_level_eV": -4.85, "orbital_gap_eV": 4.59, "zero_point_energy_kJ_per_mol": 783.4, "entropy_at_298_K_J_per_mol_K": 498, "strongest_harmonic_infrared_bands_[cm⁻¹,km/mol]": [[1977, 51], [3029, 61], [3052, 50], [3125, 56], [3135, 46]], "atoms_Å": "Mo 0.000 0.000 0.000; C 1.928 1.177 -0.509; C 0.835 2.005 -0.860; C 0.575 3.399 -0.387; C 1.129 3.719 0.988; C 0.074 1.315 -1.843; C 0.723 0.071 -2.104; C 1.874 -0.021 -1.267; H 2.681 1.415 0.224; H -0.503 3.575 -0.407; H 1.013 4.083 -1.124; H 0.880 4.742 1.275; H 0.716 3.038 1.733; H 2.216 3.627 1.014; H -0.801 1.702 -2.338; H 0.411 -0.662 -2.831; H 2.597 -0.819 -1.243; C -0.705 -1.448 1.664; C -1.817 -0.641 1.324; C -2.637 0.199 2.250; C -1.892 0.721 3.464; C -2.096 -0.857 -0.053; C -1.161 -1.817 -0.544; C -0.287 -2.180 0.523; H -0.243 -1.494 2.636; H -3.056 1.032 1.681; H -3.488 -0.409 2.579; H -2.545 1.343 4.079; H -1.528 -0.094 4.093; H -1.032 1.318 3.156; H -2.912 -0.413 -0.600; H -1.135 -2.217 -1.545; H 0.509 -2.905 0.492; H -0.616 1.309 0.839; H 0.993 0.115 1.343"}}, {"species": "NH3", "name": "ammonia", "formula": "H3N", "smiles": "N", "spin": "singlet"}, {"species": "Mo(EtCp)H2(NH2)", "name": "amido(ethylcyclopentadienyl)dihydridomolybdenum", "formula": "C7H13MoN", "spin": "singlet", "spins_tried": ["singlet", "triplet"], "electronic_energies_of_other_low_spins_over_this_one_kJ_per_mol": {"triplet": {"ωB97M-V": 22.1, "PBE0-D3(BJ)": 20.8, "r²SCAN-D4": 19.4, "ωB97M(2)": 41.0}}, "starts_relaxed": {"by the learned potential": 78, "by DFT, until clearly higher": 6}, "in_PBE0-D3(BJ)": {"bonds_to_the_centre": [{"ligand": "EtCp", "count": 1, "binds": "by 5 of its 5 possible donor atoms", "distances_Å": {"Mo–C": [2.169, 2.214, 2.224, 2.36, 2.364]}, "sum_of_those_bonds'_orders": 2.04, "ligand's_intrinsic_charge_e": -0.19}, {"ligand": "H", "count": 1, "distances_Å": {"Mo–H": 1.677}, "bond_order": 0.82, "relaxed_force_constant_N_per_m": 208, "ligand's_intrinsic_charge_e": -0.16}, {"ligand": "H", "count": 1, "distances_Å": {"Mo–H": 1.663}, "bond_order": 0.86, "relaxed_force_constant_N_per_m": 221, "ligand's_intrinsic_charge_e": -0.13}, {"ligand": "NH2", "count": 1, "distances_Å": {"Mo–N": 1.935}, "bond_order": 1.03, "relaxed_force_constant_N_per_m": 354, "ligand's_intrinsic_charge_e": -0.28}], "angles_degrees": {"EtCp–Mo–H": [96, 98], "EtCp–Mo–N": [160], "H–Mo–H": [84], "H–Mo–N": [92, 101]}, "centre's_charge_e": {"intrinsic": 0.76, "Bader": 1.45}, "dipole_moment_D": 1.45, "highest_filled_level_eV": -5.11, "orbital_gap_eV": 3.82, "zero_point_energy_kJ_per_mol": 474.3, "entropy_at_298_K_J_per_mol_K": 422, "strongest_harmonic_infrared_bands_[cm⁻¹,km/mol]": [[509, 74], [663, 89], [1921, 89], [1985, 84], [3543, 47]], "atoms_Å": "Mo 0.000 0.000 0.000; C -1.127 -1.601 1.034; C -1.801 -0.417 1.467; C -1.960 0.009 2.889; C -2.152 1.502 3.082; C -2.331 0.210 0.330; C -1.994 -0.548 -0.820; C -1.275 -1.712 -0.384; H -0.642 -2.308 1.689; H -1.086 -0.331 3.450; H -2.820 -0.531 3.302; H -3.067 1.853 2.601; H -1.313 2.052 2.654; H -2.226 1.748 4.142; H -2.853 1.152 0.320; H -2.274 -0.309 -1.834; H -0.940 -2.529 -1.003; H -0.528 1.574 -0.234; H 0.252 0.499 1.566; N 1.879 0.182 -0.425; H 2.214 0.360 -1.365; H 2.620 0.372 0.234"}}, {"species": "EtCpH", "name": "1-ethylcyclopentadiene", "formula": "C7H10", "smiles": "CCC1=CC=CC1", "spin": "singlet"}], "run_times": ["search over shapes, conformers and spins, with the learned potential OrbMol-v2, 4 runs (4 to 35 atoms): 11 to 418 s each on 4 vCPUs (AMD EPYC).", "PBE0-D3(BJ) relaxations and vibrations, in the DFT code (35 atoms): 636 s on 16 vCPUs (AMD EPYC).", "single points in four functionals, with PBE0's charges and bond orders, in the DFT code, 2 runs (35 to 39 atoms): 410 to 517 s each on 16 vCPUs (AMD EPYC).", "PBE0-D3(BJ) relaxations and vibrations, in the DFT code (4 atoms): 7 s on 4 vCPUs (AMD EPYC).", "single points in four functionals, with PBE0's charges and bond orders, in the DFT code (4 atoms): 15 s on 4 vCPUs (AMD EPYC).", "PBE0-D3(BJ) relaxations and vibrations, in the DFT code, 2 runs (17 to 22 atoms): 26 to 1,284 s each on 8 vCPUs (AMD EPYC).", "single points in four functionals, with PBE0's charges and bond orders, in the DFT code, 3 runs (17 to 22 atoms): 40 to 463 s each on 8 vCPUs (AMD EPYC).", "PBE0 single points without and with spin–orbit coupling, in the DFT code, 2 runs (35 to 39 atoms): 27 to 45 s each on 16 vCPUs (AMD EPYC).", "CCSD(T) in a triple-zeta basis, and MP2 in a quadruple-zeta one, in the DFT code, 2 runs (35 to 39 atoms): 139 to 175 s each on one H200.", "PBE0 single points without and with spin–orbit coupling, in the DFT code, 2 runs (4 to 17 atoms): 3 to 6 s each on 4 vCPUs (AMD EPYC).", "CCSD(T) in a triple-zeta basis, and MP2 in a quadruple-zeta one, in the DFT code (4 atoms): 3 s on 4 vCPUs (AMD EPYC).", "PBE0 single points without and with spin–orbit coupling, in the DFT code (22 atoms): 32 s on 8 vCPUs (AMD EPYC).", "CCSD(T) in a triple-zeta basis, and MP2 in a quadruple-zeta one, in the DFT code (22 atoms): 523 s on 32 vCPUs (AMD EPYC).", "CCSD(T) in a triple-zeta basis, and MP2 in a quadruple-zeta one, in the DFT code (17 atoms): 94 s on 16 vCPUs (AMD EPYC).", "search for the saddle point, with the learned potential OrbMol-v2 (39 atoms): 1,475 s on 4 vCPUs (AMD EPYC).", "PBE0-D3(BJ) saddle search and vibrations, in the DFT code (39 atoms): 419 s on 16 vCPUs (AMD EPYC)."]}